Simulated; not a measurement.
{"series": "Hf on Sc's site in different crystals", "what_changes": "the host, in order of its band gap", "about": "These values are gathered from the members' own records, and the series may have further members that aren't given here. A pair of members is compared in the methods that have both. The methods disagree on it if two put it in opposite orders, each by more than any stated margin, and it's otherwise too close to tell if one is within that margin. Signs are counted likewise. A percentage is null where the mean size is within the margin. Agreement between methods doesn't show that they're right.", "quantities": [{"quantity": "formation energy from the elements at 0 K, with the Fermi level in mid-gap, in eV", "methods_and_checks": ["The guest comes from its element at 0 K, and any atom that it replaces returns to its own, so no compound limits their chemical potentials. The Fermi level is in the middle of HSE06's gap, and each method has its own lowest charge there. The elements have r²SCAN's structures and magnetic orders in each method, but for weak moments and moves worth under 0.05 eV, and any change that r²SCAN found in a larger supercell is added in each. Unless it's noted otherwise, the r²SCAN and rev-vdW-DF2 values are VASP's, shifted by our DFT code's difference from it on single points in r²SCAN. The HSE06 value comes from the same code and supercells as its levels, with no dispersion forces. The rev-vdW-DF2 value comes from single points in VASP on r²SCAN's structures and spins, at each charge within 0.5 eV of the lowest in r²SCAN. HSE06's and rev-vdW-DF2's formation energies haven't been checked against measurements."], "members": [{"member": "Sc2O3 (Ia-3)", "note": "HSE06's value rests on elemental Hf and Sc, and a hybrid is poorly suited to a metal with partly filled d bands. The shift of VASP's values is 0.30 eV upwards.", "r²SCAN": -0.58, "HSE06": -0.54, "rev-vdW-DF2": -0.27}, {"member": "ScAl7N8 (Cm)", "note": "HSE06's value rests on elemental Hf and Sc, and a hybrid is poorly suited to a metal with partly filled d bands. The shift of VASP's values is 0.21 eV upwards.", "r²SCAN": 0.12, "HSE06": 0.31, "rev-vdW-DF2": 0.36}], "agreement": {"margin": 0.1, "all methods": {"on_each_member's_sign": {"agree": 2, "disagree": 0}, "on_each_pair's_order": {"agree": 1, "disagree": 0}}, "HSE06 against r²SCAN": {"on_each_member's_sign": {"agree": 2, "disagree": 0}, "on_each_pair's_order": {"agree": 1, "disagree": 0}, "mean_difference": 0.115, "mean_absolute_difference_as_percent_of_the_mean_size": 32.9, "mean_absolute_difference_in_changes_between_members_as_percent_of_their_mean_size": 21.4}, "rev-vdW-DF2 against r²SCAN": {"on_each_member's_sign": {"agree": 2, "disagree": 0}, "on_each_pair's_order": {"agree": 1, "disagree": 0}, "mean_difference": 0.275, "mean_absolute_difference_as_percent_of_the_mean_size": 78.6, "mean_absolute_difference_in_changes_between_members_as_percent_of_their_mean_size": 10.0}}}]}